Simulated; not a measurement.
{"formula": "Y3ScAl4", "space_group": "P4/mmm", "property": "surface energy and work function", "of": {"face": "(1 0 1)", "termination": "half a plane of Sc, with Al at 0.45 Å beneath it as cut"}, "method": {"name": "r²SCAN on a slab", "program": "dft", "known_error": "In our r²SCAN tests, work functions were 0.2 eV too low on average and up to 0.7 (37 faces of 16 crystals), and five elements' mean surface energies within 21% of measurement; compounds' are untested."}, "notes": ["The surface stress is rough: in our test on one face of a metal, it went from 0.8 to 1.9 N/m with the mesh and the thickness.", "The cut leaves half of one plane on each side, and a face that ends in a whole plane can have very different values.", "The slab is bare and stoichiometric. A learned potential (PET-OMat) chose its cut and starting positions, from which r²SCAN relaxed it, with its middle held. A reconstruction may have been missed, and no other thickness was tried."], "structure": {"cell": {"a": 3.537, "c": 14.27}, "sites": [["Y", "1a", 0, 0, 0], ["Y", "2g", 0, 0, 0.2597], ["Sc", "1b", 0, 0, 0.5], ["Al", "2h", 0.5, 0.5, 0.1302], ["Al", "2h", 0.5, 0.5, 0.3925]], "relaxed_in": "r²SCAN", "starting_structure": "a calculated one from the Alexandria database", "slab": {"atoms": 48, "thickness_A": 10.3, "surface_cell": {"a": 3.54, "b": 29.4, "gamma": 90.0}}}, "values": {"surface_energy_J_per_m2": 1.45, "work_function_eV": 3.44, "tensile_surface_stress_averaged_over_directions_N_per_m": 0.9, "outer_atoms_move_out_from_slab_middle_A": {"Sc": -0.2}}, "ground_state": {"method": "r²SCAN", "program": "dft", "energy_above_hull_meV_per_atom": 42, "magnetic_order": "none"}, "notes_on_the_results": {"notes": ["The cut breaks 23.1 Y–Al (3.11 to 3.14 Å), 7.7 Sc–Al (2.93 Å), 5.8 Y–Y (3.54 Å), 1.9 Sc–Sc (3.54 Å) and 1.9 Y–Sc (3.43 Å) bonds per nm², for the two new faces together.", "Another cut of this face gives 1.45 J/m², as the mean of its two sides.", "Another cut of this face gives 1.48 J/m², as the mean of its two sides."]}, "run_times": {"this_property": ["The learned potential PET-OMat, first guess at the structure, which DFT may not use (8 atoms): 12 s on 4 vCPUs (AMD EPYC).", "The learned potential PET-OMat, screening and relaxations of candidate slabs, 3 runs (at most 112 atoms): from 39 s (1 face) to 3.7 min (15 faces) on 16 vCPUs, summing to 5.0 min.", "r²SCAN relaxation in a fixed cell, 2 runs (8 atoms, 121 k-points, cell with vacuum, 4 steps): 43 to 47 s each on 4 vCPUs (AMD EPYC).", "r²SCAN relaxation in a fixed cell, 5 runs (cell with vacuum): from 39 s (24 atoms, 33 k-points, 4 steps) to 2.5 min (48 atoms, 22 k-points, 6 steps) on 16 vCPUs (Intel Xeon), summing to 6.6 min.", "r²SCAN single point, 5 runs (8 atoms): from 31 s (1,280 k-points) to 67 s (1,216 k-points) on 4 vCPUs (AMD EPYC), summing to 3.9 min.", "r²SCAN single point, 6 runs: from 47 s (16 atoms, 608 k-points) to 1.8 min (48 atoms, 32 k-points, cell with vacuum) on 16 vCPUs (Intel Xeon), summing to 6.5 min.", "Together these used 5.2 vCPU-hours.", "These runs were for 7 cuts of its faces together."]}}